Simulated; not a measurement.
{"formula": "MgSnF4", "space_group": "C2/c", "property": "electric field gradients and quadrupole couplings", "method": {"name": "r²SCAN", "program": "dft", "known_error": "In our tests on 74 crystals, 83 quadrupole couplings of various elements lay typically 10% from the measured ones, and within 25% four times in five, though small ones can be far off."}, "notes": ["The gradients are for atoms at rest. Vzz is the tensor's principal value of largest size. A coupling is the size of eQVzz/h, for the isotope's tabulated quadrupole moment Q (Stone, IAEA, INDC(NDS)-0833, 2021). A site's number counts its element's sites in the structure's order.", "Spin–orbit coupling is left out, which can move the gradients at and beside Sn. In our tests it moved some heavy elements' by next to nothing, and Bi's in Bi₂Se₃ by over half.", "The remaining notes are on the crystal's structure and ground state.", "The gap of a halide in r²SCAN is typically 25 to 35% too narrow, by our tests."], "caution": "Some of these results are doubtful; see the notes after them.", "values": {"sites": {"Mg": {"Vzz_1e21_V_per_m2": -0.99, "asymmetry": 0.96, "Vzz_axis": "along a", "isotope": "25Mg", "quadrupole_coupling_size_MHz": 4.76, "highest_NQR_line_MHz": 1.27}, "Sn": {"Vzz_1e21_V_per_m2": 6.42, "asymmetry": 0.7}, "F1": {"Vzz_1e21_V_per_m2": 2.14, "asymmetry": 0.4}, "F2": {"Vzz_1e21_V_per_m2": -4.16, "asymmetry": 0.68}}}, "structure": {"cell": {"a": 11.641, "b": 5.588, "c": 5.428, "beta": 109.65}, "sites": [["Mg", "4e", 0, 0.1736, 0.25], ["Sn", "4c", 0.25, 0.25, 0], ["F", "8f", 0.1007, 0.0724, 0.6237], ["F", "8f", 0.1268, 0.399, 0.2451]], "relaxed_in": "r²SCAN", "starting_structure": "a calculated one from the Alexandria database"}, "ground_state": {"method": "r²SCAN", "program": "dft", "energy_above_hull_meV_per_atom": 133, "magnetic_order": "none"}, "notes_on_the_results": {"notes": ["Where the asymmetry is near 1, Vzz's sign and axis say little.", "The remaining notes are on the crystal's structure and ground state.", "Another structure of this formula, one from Alexandria in space group P-1, lies 105 meV per atom below the crystal."]}, "run_times": {"this_property": ["r²SCAN single point with electric field gradients (12 atoms, 216 k-points): 12 s on 4 vCPUs (AMD EPYC)."]}}